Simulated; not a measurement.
{"formula": "Sc4Ru2RhSn", "space_group": "R-3m", "property": "orbital make-up of the electronic states", "method": {"name": "r²SCAN, with Löwdin's projections of the states", "program": "our DFT code", "known_error": "In our tests on 61 crystals, our DFT code and VASP agreed within 0.05 eV on a centre and 1 point on a share nine times in ten, but another choice of orbitals often changes a share by 10 to 60% of itself, and typically moves a centre by 0.1 eV, or by 0.3 for an early metal's d and 0.7 for a metal's p."}, "notes": ["Our DFT code projects the states on free atoms' orbitals, made orthogonal by Löwdin's method, and our own script averages over energy, so counts and shares are approximate.", "A shell's centre is the mean energy of the middle 80% of its filled states, over all its element's atoms, and its marks are the means around their 10% and 90% points. Its count includes its share of the bonds, so a formally empty shell has one too.", "Energies are from the Fermi level, and states are counted down to −12 eV, or −17 for Sc 3d, Sn 5s and Sn 5p. A shell may have gaps between its marks, so its centre is a mean and needn't be a level. Weight in a distant band can pull a mark far out, and the centre too.", "Densities of states are of both spins, and are converged to about 5%, except beside narrow peaks and in dips. Those at the Fermi level are averaged over about 0.1 eV, so beside a steep edge they take in its tail.", "The rest of the states lies in shells that aren't named, such as most elements' outer s, or in no orbital, as between the atoms. Most metals' empty p shells aren't projected on, so their neighbours' counts and shares take in part of that weight.", "The d shell of Sc is wide enough to take in part of the neighbours' states, so its weight in the filled states and at the Fermi level can be too high.", "These states are calculated without spin–orbit coupling, which would split Sn 5p."], "structure": {"cell": {"a": 4.627, "c": 22.884}, "sites": [["Sc", "6c", 0, 0, 0.1175], ["Sc", "6c", 0, 0, 0.3701], ["Ru", "6c", 0, 0, 0.2492], ["Rh", "3a", 0, 0, 0], ["Sn", "3b", 0, 0, 0.5]], "relaxed_in": "r²SCAN", "starting_structure": "a calculated one from the Alexandria database"}, "values": {"filled_shells": {"Sc 3d": {"electrons_per_atom": 1.8, "centre_eV": -2.21, "lower_mark_eV": -4.0, "upper_mark_eV": -0.5}, "Ru 4d": {"electrons_per_atom": 7.5, "centre_eV": -2.08, "lower_mark_eV": -3.5, "upper_mark_eV": -1.2}, "Rh 4d": {"electrons_per_atom": 8.4, "centre_eV": -2.88, "lower_mark_eV": -3.7, "upper_mark_eV": -1.6}, "Sn 5s": {"electrons_per_atom": 1.3, "centre_eV": -8.29, "lower_mark_eV": -8.9, "upper_mark_eV": -5.0}, "Sn 5p": {"electrons_per_atom": 3.1, "centre_eV": -3.07, "lower_mark_eV": -4.7, "upper_mark_eV": -0.9}}, "states_at_the_fermi_level_per_eV_per_atom": 0.31, "mean_states_per_eV_per_atom_in_ranges_from_the_fermi_level": {"−1.5 to 0 eV": 0.56, "−0.3 to 0 eV": 0.42, "0 to 0.3 eV": 0.32, "0 to 1.5 eV": 0.65}, "shares_at_the_fermi_level_percent": {"Sc 3d": 38, "Ru 4d": 24, "Rh 4d": 9, "Sn 5p": 7, "Sn 5s": 1, "the rest": 22}, "states_at_the_fermi_level_per_eV_per_atom_of_its_element": {"Sc 3d": 0.23, "Ru 4d": 0.29, "Rh 4d": 0.21, "Sn 5s": 0.026, "Sn 5p": 0.17}}, "ground_state": {"method": "r²SCAN", "program": "our DFT code", "energy_above_hull_meV_per_atom": 40, "magnetic_order": "none"}, "notes_on_the_results": {"notes": ["Within 1.5 eV of the Fermi level the density of states, per eV and atom and averaged over about 0.1 eV, is highest (1.33) at the lower end of that range. Within 1.5 eV of the Fermi level it is lowest (0.30) at +0.05 eV."]}, "run_times": {"this_property": ["Our DFT code, r²SCAN single point with density of states (8 atoms, 9×9×9 k-mesh, 17×17×17 k-mesh for the density of states): 20 s on 16 vCPUs (AMD EPYC)."]}}